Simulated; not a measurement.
{"material": "amorphous SiO₂/largely crystalline HfO₂ with an oxide layer of 75% Sc and 25% Zr", "family": "dipole layers between amorphous silica and largely crystalline hafnia", "design": {"dopant": "Sc", "codopant": "Zr", "share": 25}, "added_cations_1e14_per_cm2": {"Sc": 5.44, "Zr": 1.81}, "method": "Learned potentials made this structure. NEP89 quenched the two films, and PET-MAD relaxed them, and then, with every mass set to 25 u, melted the middle of the stack at 5000 K, held it at 3200 K for 4.5 ps, cooled it to 1400 K in 9 ps and then to 100 K, and relaxed it. r²SCAN at 500 eV (PAW, Γ point, dipole correction) then relaxed it for up to 12 steps, towards 0.12 eV/Å. Atoms tagged 0 stayed where the potentials put them, and those tagged 2 moved as one body. The undoped stacks' and crystalline oxides' values were calculated beforehand in the DFT code, with the same PAW files. A threshold shift is the vacuum step of a blank, which is the same stack with a layer of HfO₂, less this stack's.", "check_against_measurements": "This method missed its check: for six elements, differences between mean shifts were 0.32 V off, where 0.25 was allowed and predicting no change gives 0.44. That supports a large change's direction, and not its size. The other quantities are unchecked. Measured with Sc alone, in other stacks: −0.05 V for a whole film of its oxide, with fixed charge taken out (Adachi et al., ECS Transactions 11(4), 157, 2007). No measured shift was compared for Zr.", "limits": "There is no silicon channel, gate metal or fixed charge, and the layer was put at the interface by hand. The potentials have no explicit long-range electrostatics. PET-MAD's energies favour large dipoles more than r²SCAN's do, so it probably exaggerates differences between layers. The slab's free faces can set its gap. The melt's height is fixed by an assumed volume for each oxide, which the added thickness mostly repeats.", "note": "This is one small glass. Its step scatters from glass to glass by 0.6 to 1.2 V, depending on the layer, so only the mean of many is a prediction. A state's shares are as the DFT code divides it among the atoms, and another division would give other shares.", "zero_of_the_shifts": "The blank only adds HfO₂ to HfO₂, which should shift nothing, yet its vacuum step lies 0.26 ± 0.05 V from that of the stack with no layer, for an unknown cause. So the zero of these shifts is unsure by about that much, and those from the blank were mostly more negative than the measured ones. This layer's mean shift is negative from the blank and positive from the stack with no layer, so the calculation doesn't show which way it moves a threshold.", "threshold_shift_of_all_cells_V": {"mean": -0.124, "standard_error": 0.065, "cells": 127, "mean_from_the_stack_with_no_layer": 0.14}, "r2SCAN": {"vacuum_step_hafnia_less_silica_eV": -2.013, "slab_gap_eV": 4.127, "highest_filled_state_shares": {"O": 0.95, "Si": 0.0, "Hf": 0.04, "Sc": 0.0, "Zr": 0.0}, "lowest_empty_state_shares": {"O": 0.43, "Si": 0.0, "Hf": 0.51, "Sc": 0.04, "Zr": 0.02}, "threshold_shift_V": 0.333, "largest_force_left_eV_per_angstrom": 1.178, "dopants": {"Sc": {"effective_coordination_number": 4.99, "oxygen_bond_angstrom": 2.079, "share_of_its_oxygens_on_Si": 0.38, "share_of_its_oxygens_on_Hf": 0.62}, "Zr": {"effective_coordination_number": 4.23, "oxygen_bond_angstrom": 1.988, "share_of_its_oxygens_on_Si": 0.33, "share_of_its_oxygens_on_Hf": 0.33}}, "Si_O_Si_bridges": 41, "oxygens_on_one_Si": 14, "O_O_bonds": 0}, "structure_from_the_learned_potentials": {"cell_angstrom": [10.5, 10.5, 29.0], "elements": "O O Si O O Si O Si Si O O O Si O O O O O O O O O O Si O O O O O Si Si O Si Si O O O O Si O O O O Si Si O Si Si Si O O Si Si O Si O O O Si O O O Si O Si O O Si O O O Si O O Hf O O O Hf O Hf O O O O O O Hf O O Hf O O O O O Hf O Hf O Hf O Hf O Hf Hf O Hf Hf Hf O Hf O O Hf O O Hf O Hf O Hf O O O O O O O O Hf Hf O Hf O O O O Hf O Hf O O O O Sc Zr Zr Sc O O Sc Sc O O O Sc O Sc O O O O O O", "tags": "101110010000011110111100011001100101111000100010100000101101001000011010121221211211122112111121122211222212222121212122112212211112111222211212111111111111111111111", "positions_angstrom": [[7.155, 8.676, 11.474], [4.267, 9.809, 8.875], [3.298, 1.85, 14.63], [2.962, 1.966, 13.023], [9.837, 2.876, 13.617], [1.011, 0.326, 6.828], [6.202, 9.382, 6.955], [0.538, 9.373, 11.392], [4.406, 6.244, 7.297], [1.91, 1.123, 5.726], [3.037, 5.492, 7.687], [6.726, 3.792, 5.267], [10.164, 8.204, 6.715], [1.103, 6.382, 10.092], [8.236, 10.442, 13.3], [4.875, 1.955, 15.017], [8.47, 3.614, 11.543], [7.624, 4.59, 7.685], [1.79, 9.147, 10.327], [0.416, 8.202, 12.48], [9.655, 7.154, 15.525], [2.895, 0.955, 10.424], [8.337, 10.475, 7.945], [10.288, 6.881, 9.257], [7.386, 8.302, 8.994], [1.99, 3.993, 9.46], [9.56, 9.52, 10.64], [5.408, 3.419, 7.549], [9.9, 5.67, 8.251], [2.67, 0.702, 12.028], [5.812, 4.988, 14.901], [10.489, 1.35, 7.533], [3.357, 1.663, 6.253], [1.616, 4.952, 10.703], [8.288, 2.269, 6.614], [0.477, 4.203, 11.548], [2.842, 5.164, 11.774], [5.456, 2.361, 17.973], [8.302, 8.433, 10.38], [9.252, 4.658, 5.763], [2.946, 2.609, 7.534], [0.332, 9.541, 6.102], [7.113, 3.962, 14.761], [2.288, 4.052, 7.862], [7.985, 3.82, 6.295], [8.599, 2.178, 9.249], [7.649, 2.676, 10.51], [4.647, 9.438, 7.334], [2.736, 10.158, 9.43], [0.233, 6.815, 6.08], [1.908, 10.267, 8.052], [6.268, 4.406, 8.538], [8.918, 1.454, 7.852], [4.84, 5.424, 5.931], [1.696, 4.388, 15.741], [10.433, 8.205, 8.329], [1.066, 0.239, 12.203], [6.499, 3.705, 9.948], [7.622, 9.087, 7.609], [9.108, 7.025, 10.361], [4.16, 0.255, 6.481], [5.475, 5.844, 8.505], [9.701, 4.039, 12.517], [4.175, 7.852, 7.087], [10.364, 5.351, 6.719], [8.543, 8.26, 6.556], [1.026, 4.237, 6.861], [3.248, 5.643, 13.268], [6.642, 6.396, 14.9], [4.233, 2.712, 5.337], [6.909, 1.429, 11.242], [5.255, 3.833, 5.952], [7.794, 8.821, 16.788], [6.596, 0.794, 23.672], [9.501, 4.326, 18.298], [6.599, 4.294, 23.682], [1.344, 0.792, 23.673], [8.004, 2.945, 17.647], [2.64, 9.534, 23.304], [0.217, 4.256, 20.058], [6.724, 6.01, 19.566], [9.366, 2.542, 21.913], [7.908, 1.248, 15.767], [2.672, 7.631, 19.259], [0.153, 9.194, 17.858], [9.037, 7.794, 23.725], [6.644, 6.04, 21.721], [6.401, 8.268, 15.541], [0.054, 2.54, 18.145], [6.641, 9.544, 21.715], [1.442, 6.063, 19.659], [7.934, 7.75, 19.242], [0.301, 7.842, 20.177], [5.162, 6.129, 18.21], [6.645, 2.55, 21.719], [2.596, 4.988, 16.948], [1.49, 2.477, 19.594], [1.392, 6.038, 21.721], [2.643, 2.538, 23.307], [6.596, 7.795, 23.674], [6.892, 9.551, 19.61], [2.719, 4.468, 19.601], [7.892, 9.54, 23.299], [4.112, 9.536, 21.913], [10.478, 0.792, 22.199], [7.893, 2.54, 23.303], [2.791, 9.81, 17.908], [7.893, 6.041, 23.306], [2.641, 6.036, 23.308], [10.478, 7.791, 22.2], [3.786, 7.788, 23.731], [6.456, 2.536, 16.145], [3.791, 4.286, 23.733], [1.699, 8.408, 15.093], [5.227, 7.788, 22.203], [7.969, 0.621, 19.069], [4.115, 6.038, 21.92], [1.349, 9.535, 19.611], [1.344, 7.788, 23.676], [10.481, 4.291, 22.203], [0.087, 6.114, 18.21], [4.131, 0.805, 18.648], [9.037, 0.788, 23.724], [9.364, 9.542, 21.908], [5.269, 4.384, 16.312], [3.785, 0.783, 23.726], [1.395, 2.548, 21.72], [0.26, 0.72, 20.031], [8.038, 4.467, 19.713], [2.744, 0.721, 20.034], [4.319, 7.954, 18.228], [5.232, 4.29, 22.207], [5.437, 9.674, 18.186], [4.114, 4.19, 18.133], [0.076, 4.429, 16.05], [4.117, 2.54, 21.92], [1.391, 9.539, 21.717], [9.04, 4.289, 23.727], [5.226, 0.788, 22.201], [5.472, 7.845, 20.055], [9.247, 7.601, 17.536], [1.348, 4.291, 23.681], [5.55, 0.814, 20.123], [9.365, 6.041, 21.917], [5.727, 9.39, 14.098], [3.624, 8.962, 14.147], [1.44, 9.884, 16.3], [6.593, 10.3, 12.397], [6.881, 2.616, 19.568], [3.756, 10.08, 12.487], [10.471, 0.621, 15.898], [8.826, 5.294, 15.269], [0.517, 7.072, 14.01], [9.575, 5.453, 13.378], [3.399, 7.22, 13.316], [2.96, 2.403, 18.129], [9.14, 1.176, 17.504], [2.888, 0.334, 15.143], [9.343, 1.152, 14.317], [2.322, 2.934, 15.344], [5.476, 4.235, 19.92], [1.947, 5.334, 14.331], [4.62, 4.925, 13.802], [4.552, 8.088, 16.177], [8.23, 5.746, 17.312]]}, "structure_after_r2SCAN": {"cell_angstrom": [10.5, 10.5, 29.0], "elements": "O O Si O O Si O Si Si O O O Si O O O O O O O O O O Si O O O O O Si Si O Si Si O O O O Si O O O O Si Si O Si Si Si O O Si Si O Si O O O Si O O O Si O Si O O Si O O O Si O O Hf O O O Hf O Hf O O O O O O Hf O O Hf O O O O O Hf O Hf O Hf O Hf O Hf Hf O Hf Hf Hf O Hf O O Hf O O Hf O Hf O Hf O O O O O O O O Hf Hf O Hf O O O O Hf O Hf O O O O Sc Zr Zr Sc O O Sc Sc O O O Sc O Sc O O O O O O", "tags": "101110010000011110111100011001100101111000100010100000101101001000011010121221211211122112111121122211222212222121212122112212211112111222211212111111111111111111111", "positions_angstrom": [[7.12, 8.703, 11.427], [4.267, 9.809, 8.875], [3.39, 2.039, 14.407], [2.865, 2.106, 12.857], [9.793, 2.988, 13.482], [1.011, 0.326, 6.828], [6.202, 9.382, 6.955], [0.544, 9.396, 11.337], [4.406, 6.244, 7.297], [1.91, 1.123, 5.726], [3.037, 5.492, 7.687], [6.726, 3.792, 5.267], [10.164, 8.204, 6.715], [1.139, 6.428, 10.041], [8.404, 10.267, 13.137], [5.003, 2.134, 14.581], [8.542, 3.827, 11.391], [7.624, 4.59, 7.685], [1.825, 9.159, 10.324], [0.402, 8.213, 12.393], [9.737, 7.34, 15.544], [2.855, 1.002, 10.337], [8.337, 10.475, 7.945], [10.288, 6.881, 9.257], [7.386, 8.302, 8.994], [1.985, 3.996, 9.457], [9.565, 9.539, 10.588], [5.408, 3.419, 7.549], [9.9, 5.67, 8.251], [2.684, 0.775, 11.94], [5.931, 5.304, 14.78], [10.489, 1.35, 7.533], [3.357, 1.663, 6.253], [1.68, 5.022, 10.665], [8.288, 2.269, 6.614], [0.572, 4.343, 11.595], [2.964, 5.25, 11.652], [5.588, 2.304, 17.506], [8.302, 8.439, 10.369], [9.252, 4.658, 5.763], [2.946, 2.609, 7.534], [0.332, 9.541, 6.102], [7.22, 4.286, 14.544], [2.288, 4.052, 7.862], [7.985, 3.82, 6.295], [8.599, 2.178, 9.249], [7.702, 2.763, 10.504], [4.647, 9.438, 7.334], [2.745, 10.163, 9.408], [0.233, 6.815, 6.08], [1.908, 10.267, 8.052], [6.268, 4.406, 8.538], [8.918, 1.454, 7.852], [4.84, 5.424, 5.931], [1.808, 4.61, 15.561], [10.433, 8.205, 8.329], [1.087, 0.253, 12.173], [6.485, 3.696, 9.942], [7.622, 9.087, 7.609], [9.114, 7.031, 10.366], [4.16, 0.255, 6.481], [5.475, 5.844, 8.505], [9.716, 4.207, 12.446], [4.175, 7.852, 7.087], [10.364, 5.351, 6.719], [8.543, 8.26, 6.556], [1.026, 4.237, 6.861], [3.391, 5.886, 13.073], [6.75, 6.718, 15.041], [4.233, 2.712, 5.337], [7.06, 1.548, 11.369], [5.255, 3.833, 5.952], [7.945, 8.967, 17.125], [6.682, 0.743, 23.211], [9.592, 4.252, 17.995], [6.685, 4.243, 23.221], [1.43, 0.741, 23.212], [8.118, 3.003, 17.19], [2.726, 9.484, 22.843], [0.346, 4.183, 19.642], [6.941, 5.925, 19.098], [9.452, 2.491, 21.452], [7.922, 1.233, 15.371], [2.714, 7.601, 19.03], [0.249, 9.379, 17.53], [9.123, 7.743, 23.264], [6.73, 5.99, 21.26], [6.429, 8.611, 15.767], [0.147, 2.487, 17.743], [6.726, 9.493, 21.254], [1.655, 5.894, 19.202], [8.087, 7.688, 19.288], [0.248, 7.835, 19.6], [5.212, 6.104, 17.93], [6.731, 2.5, 21.258], [2.599, 5.18, 16.892], [1.615, 2.404, 19.17], [1.478, 5.987, 21.26], [2.728, 2.487, 22.846], [6.682, 7.744, 23.213], [7.018, 9.501, 19.036], [2.866, 4.3, 19.345], [7.978, 9.49, 22.838], [4.198, 9.486, 21.452], [10.564, 0.741, 21.738], [7.979, 2.489, 22.842], [2.895, 9.694, 17.555], [7.979, 5.99, 22.845], [2.727, 5.985, 22.847], [10.564, 7.74, 21.739], [3.872, 7.737, 23.27], [6.594, 2.663, 15.71], [3.876, 4.235, 23.272], [1.839, 8.537, 14.821], [5.313, 7.737, 21.742], [8.053, 0.721, 18.744], [4.201, 5.988, 21.459], [1.486, 9.532, 19.21], [1.43, 7.737, 23.215], [10.567, 4.24, 21.742], [0.191, 6.011, 17.883], [4.244, 0.751, 18.127], [9.123, 0.738, 23.263], [9.45, 9.491, 21.446], [5.319, 4.475, 16.05], [3.871, 0.732, 23.265], [1.481, 2.497, 21.258], [0.37, 0.696, 19.626], [8.147, 4.292, 19.434], [2.865, 0.692, 19.56], [4.308, 7.882, 17.912], [5.318, 4.24, 21.746], [5.566, 9.611, 17.471], [4.274, 4.131, 17.828], [0.18, 4.592, 15.766], [4.203, 2.49, 21.458], [1.477, 9.488, 21.256], [9.126, 4.238, 23.266], [5.312, 0.738, 21.74], [5.531, 7.976, 19.553], [9.514, 7.681, 17.77], [1.434, 4.24, 23.22], [5.604, 0.678, 19.612], [9.451, 5.99, 21.456], [5.865, 9.589, 14.186], [3.776, 9.03, 14.021], [1.51, 10.016, 15.973], [6.676, 10.342, 12.387], [6.997, 2.513, 19.162], [3.867, 10.268, 12.427], [10.51, 0.684, 15.527], [8.851, 5.594, 15.196], [0.53, 7.167, 13.96], [9.586, 5.617, 13.315], [3.548, 7.453, 12.956], [3.084, 2.372, 17.701], [9.186, 1.16, 17.096], [3.024, 0.554, 15.051], [9.458, 1.158, 13.934], [2.546, 3.214, 15.153], [5.587, 4.152, 19.473], [2.126, 5.618, 14.213], [4.797, 5.27, 13.632], [4.509, 7.987, 15.867], [8.219, 5.87, 17.376]]}, "run_times": ["melt and quench of 2 cells with the learned potential PET-MAD, 64 runs (165 atoms): 1,986 to 4,777 s each on 4 vCPUs (AMD EPYC, Intel Xeon).", "r²SCAN relaxation, 128 runs (165 atoms): 116 to 967 s each on 16 vCPUs (AMD EPYC, Intel Xeon).", "HSE06 single point, 4 runs (165 atoms): 430 to 681 s each on 16 vCPUs (AMD EPYC)."]}